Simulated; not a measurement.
{"formula": "Sr2PdIrO6", "space_group": "C2/m", "property": "effective masses", "method": {"name": "r²SCAN without spin–orbit coupling or phonons, as the bare bands' conductivity masses, averaged over each edge's carriers at 300 K", "program": "The DFT code and BoltzTraP2 26.3.1", "known_error": "We have no test on magnets or on bands as narrow as its electrons', whose masses depend strongly on the functional, and whose real carriers often hop as small polarons."}, "notes": ["A carrier's mass is the harmonic mean over directions.", "The distance to the next band is the least at one k-point, among the states within 0.1 eV of the edge.", "Spin–orbit coupling on its heavy atoms can change the masses markedly.", "The moments are held in their order, which a real crystal may have lost at 300 K. Another order, even of nearly the same energy, can halve or double a heavy mass.", "The remaining notes are on the crystal's structure and ground state.", "With spin–orbit coupling a gap in r²SCAN is usually too narrow, so it needn't be nearer the real one than the gap without.", "The magnetic orders were compared without spin–orbit coupling, which is strong on Ir, and can change which is lowest.", "r²SCAN can choose the wrong magnetic order, or give one to a crystal that really has none."], "caution": "Some of these results are doubtful; see the notes after them.", "structure": {"cell": {"a": 10.557, "b": 5.388, "c": 5.042, "beta": 109.39}, "sites": [["Sr", "4i", 0.2284, 0, 0.7118], ["Pd", "2a", 0, 0, 0], ["Ir", "2d", 0, 0.5, 0.5], ["O", "4i", 0.326, 0, 0.2273], ["O", "8j", 0.0723, 0.2485, 0.3083]], "relaxed_in": "r²SCAN", "starting_structure": "a calculated one from the Alexandria database"}, "values": {"electron_mass_mₑ": 3.9, "electron_masses_by_direction_mₑ": {"at 27° from the normal to the ab plane": 2.8, "along b": 3.3, "at 6° from [10−1]": 9.0}, "electron_density_of_states_mass_mₑ": 4.6, "effective_density_of_conduction_states_at_300_K_per_cm3": 2.5e+20, "distance_to_the_next_conduction_band_of_its_spin_eV": 0.04, "hole_mass_mₑ": 2.5, "hole_masses_by_direction_mₑ": {"at 4° from c": 1.1, "along b": 3.8, "at 4° from the normal to the bc plane": 12}, "hole_density_of_states_mass_mₑ": 5.2, "effective_density_of_valence_states_at_300_K_per_cm3": 2.9e+20, "distance_to_the_next_valence_band_of_its_spin_eV": 0.2}, "ground_state": {"method": "r²SCAN", "program": "dft", "energy_above_hull_meV_per_atom": 29, "magnetic_order": "antiferromagnetic"}, "notes_on_the_results": {"notes": ["The gap of these bands, 0.54 eV, is well under HSE06's, 1.74, but HSE06 can overstate the gaps of such compounds, so either may be the nearer.", "The real crystal may be a metal, without these band edges.", "The magnetic cell is twice as large as the crystal's primitive cell. That folds the bands, so the next band can be the same one, brought from another wavevector.", "The remaining notes are on the crystal's structure and ground state.", "Without a U, the gap in r²SCAN of a compound with moments on an open d shell can be several times too narrow."]}, "run_times": {"this_property": ["r²SCAN single point with band energies, 6 runs (20 atoms, 375 k-points, spin-polarised): from 30 s (bands at 1 k-point) to 74 s (bands at 320 k-points) on 16 vCPUs (AMD EPYC), summing to 5.7 min.", "BoltzTraP2, band interpolation and Boltzmann transport (20 atoms, 12 bands, 580 irreducible k-points): 8 s on 4 vCPUs (AMD EPYC).", "Together these used 91 vCPU-minutes."]}}